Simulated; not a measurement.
{"reaction": "[CrO₂F₂(H₂O)] + H₂O + 3 H⁺ + 3 e⁻ ⇌ [CrF₂(OH)(H₂O)₃]", "what": "Reduction of Cr(VI) with 2 × fluoride, at a net charge of 0, to Cr(III), with a proton for each electron", "ligand": {"name": "fluoride", "as_a_neutral_molecule": "HF", "SMILES_without_its_movable_protons,_and_with_its_donors_numbered": "[F-:1]"}, "about": "An equilibrium in water at 25 °C and infinite dilution, of the sort that decides what wet etches, cleans and polishes dissolve and keep in solution. A complex here has one central atom, and is given in its lowest form found, with whatever number of bound waters that has. Ions and ligands are crossed to fill series, so many of these species would really precipitate, polymerise or react further, or form too slowly to be seen, and none of that is considered.", "series": ["Reduction of M(VI) with 2 × fluoride, at a net charge of 0, to M(III), with a proton for each electron", "Reduction of Cr(VI) with 2 × L, at a net charge of 0, to Cr(III), with a proton for each electron", "Reduction of Cr(VI) with n × fluoride, at a net charge of 0, to Cr(III), with a proton for each electron", "Reduction of Cr(VI) with 2 × fluoride, at a net charge of q, to Cr(III), with a proton for each electron"], "method": {"solvent": "There are two models of the water, both inside a continuum. The fuller one gives each solute 12 explicit outer waters, beyond any that are bound to its centre. The other has no outer waters. The continuum has no hydrogen bonds, and hydrates small or highly charged ions too weakly, so without outer waters a reaction that neutralises charge is often too favourable by many powers of ten.", "structures": "The learned potential OrbMol-v2, with a cheap continuum and corrections from DFT, searched the number of bound waters, the donors, the protons' places, the shape and the conformation. The lowest forms were then relaxed in B3LYP-D4 by PySCF, in C-PCM water with SMD's radii, with def2-SVP on H to F, def2-TZVP on heavier atoms (less the main groups' f functions), and diffuse functions on N, chalcogens and halogens. They were ranked by their free energy in ωB97M-V, the main method, less 8 kJ/mol for each bound water, which is our estimate of its gain from outer waters. The lowest was given outer waters, as were any close second and any likely form with one or two more bound waters, which may last only among outer ones. The lowest of those was then taken, by that method and the potential's vibrations, or by DFT's own where those were in doubt. It's used in every method. The model with no outer waters uses the form from which that cluster was begun, which needn't be its own lowest. Except under its clusters, a species is described below as it is with no outer waters.", "outer_waters": "The learned potential searched about 250 arrangements of the outer waters on that form, and B3LYP-D4 relaxed the whole of the likeliest cluster in which the solute keeps its protons and ligands. Its vibrations are from one-sided differences of DFT's forces, less the potential's estimate of their anharmonic error. A solute X has the chemical potential of X(H₂O)₁₂, less that of (H₂O)₁₂ at a twelfth of the liquid's concentration. One minimum so stands for the liquid's many arrangements. Bound waters may come off as it relaxes, which leaves more than 12 outer ones, and those further ones are subtracted at water's own chemical potential. The solute's conformation isn't searched again among the waters, so it may keep an inner hydrogen bond that they would really open. A free ligand, or an ion with only water's ligands, usually has the mean of two or three independent searches. Any CCSD(T) value with outer waters is ωB97M-V's, plus what CCSD(T) changes in the reaction without them, in which each proton is for this counted as H₃O⁺ less H₂O. There is none if a species has another form among the waters.", "free_energies": "All methods share the terms for nuclear motion: a rigid rotor with B3LYP-D4's unscaled harmonic vibrations, from differences of its forces, with Grimme's free-rotor entropy for modes under about 100 cm⁻¹. Small imaginary wavenumbers, which waters' nearly free turns often give, count as real. The terms include the spin's multiplicity and the symmetry number, which for a complex and its clusters is that of its donors on the nearest ideal polyhedron, halved if it's chiral and its ligand isn't. A linear complex has the whole molecule's, if that is larger. Other forms, conformers and orbital degeneracy aren't counted. Solutes are at 1 mol/L, and water is the pure liquid.", "stand_ins": "So it searched again, with a closed-shell element standing in for the centre, for the outer waters of [CrO₂F₂]. DFT relaxed both results with the real element, and the second was taken if it was clearly lower or a new form.", "energies": "Final energies are single points by PySCF, in the def2-TZVPD basis with density fitting, in SMD's continuum of water at 25 °C, with SMD18's radii for Br and I and at least 2 Å for each metal. Elements past Kr have def2's scalar-relativistic core potentials, and there is no other relativity, no spin–orbit coupling and no counterpoise correction. The second continuum is C-PCM, with 1.2 times the van der Waals radii (1.32 Å for H, and at least 2.4 Å for metals) and no surface tensions. The values in a vacuum are on the same structures. There most ions with two or more negative charges don't bind their last electrons, which only the basis holds in. Open shells are unrestricted. Several fillings of the centre's open shell were tried where its levels lie close.", "water": "With outer waters, a water molecule's chemical potential is the step from (H₂O)₁₂ to (H₂O)₁₃, by the means of about 16 searches of each. Without them, it's that of one molecule in the continuum, at 55.34 mol/L.", "electrons": "The electron is at the standard hydrogen electrode, with H₂ gas at 1 bar calculated in the same method.", "properties": "Charges, spins and Wiberg's bond orders are of ωB97M-V's orbitals in SMD, in intrinsic atomic orbitals that are built on the free atoms' Hartree–Fock orbitals. The frontier levels are that calculation's too, where the lowest empty one is often a diffuse state, and the dipole is about the centre of mass.", "tests": "Of 464 species that were searched again with twice the starts, 13 came out over 14 kJ/mol lower with outer waters, which is 2.5 powers of ten in a constant, and 13 as much higher. The largest fall was 25 kJ/mol. Of 925 searches of outer waters on ions that had several, 1 ended over 25 kJ/mol above their middle one, or the lower of two. Such a stray is left out, but wouldn't be noticed in a complex with a ligand, which nearly always has only one. In 189 reactions with no outer waters, ωB97M-V/def2-QZVPPD was 2.9 kJ/mol from the main method on average (4.2% of their free energies' mean size). In 189 reactions with no outer waters, ωB97M-V by Psi4 was 0.9 kJ/mol from the main method on average (1.3% of their free energies' mean size).", "runs": "The runs below include those on rival forms, whose warnings needn't apply to the forms that are used."}, "results": [{"model": "with 12 outer waters", "equation": "[CrO₂F₂(H₂O)] + H₂O + 3 H⁺ + 3 e⁻ ⇌ [CrF₂(OH)(H₂O)₃]", "known_error": "Against 76 potentials that were measured, or follow from measured constants, ωB97M-V's values with 12 outer waters were 0.20 V off on average (34% of their mean size), with a mean error of +0.12. The other methods' average misses were: PBE0-D3(BJ) 0.19, r²SCAN-D4 0.31, CCSD(T) 0.08 (on 12). Between like-charged cases that differ only in the ion or the ligand, the 104 changes were off by 35% of their measured mean size, and 96% of the 83 of 0.2 V or more had the right sign. Within one oxidation state, the 46 changes were off by 14% of their measured mean size, and 100% of the 35 of 0.2 V or more had the right sign. The check of ωB97M-V, whose marks were 0.3 V, 50% and 85%, was passed. For the 4 with this case's charges, the mean error was +0.08. For the 2 with this ion, the mean error was +0.54. Too few have this ligand to give an error for those.", "scatter": "Independent searches of one solute's outer waters scatter by about 6 kJ/mol, which here is a standard deviation of about 0.03 in the value.", "standard potential against the hydrogen electrode, in V": {"ωB97M-V": 2.05, "PBE0-D3(BJ)": 1.89, "r²SCAN-D4": 1.34}, "agreement": "The 3 methods agree in sign, and span 0.71, or 35% of ωB97M-V's value. They share the structures and the model of the water, whose errors aren't in that spread."}, {"model": "with no outer waters", "equation": "[CrO₂F₂] + 2 H₂O + 3 H⁺ + 3 e⁻ ⇌ [CrF₂(OH)(H₂O)₃]", "known_error": "Against 76 potentials that were measured, or follow from measured constants, ωB97M-V's values with no outer waters were 0.47 V off on average (83% of their mean size), with a mean error of +0.43. The other methods' average misses were: PBE0-D3(BJ) 0.36, r²SCAN-D4 0.27, LC-ωPBE-D3(BJ) 0.44, CCSD(T) 0.29 (on 12). Between like-charged cases that differ only in the ion or the ligand, the 104 changes were off by 29% of their measured mean size, and 99% of the 83 of 0.2 V or more had the right sign. Within one oxidation state, the 46 changes were off by 18% of their measured mean size, and 100% of the 35 of 0.2 V or more had the right sign. The check of ωB97M-V, whose marks were 0.3 V, 50% and 85%, was missed. For the 4 with this case's charges, the mean error was +0.25. For the 2 with this ion, the mean error was +0.24. Too few have this ligand to give an error for those.", "standard potential against the hydrogen electrode, in V": {"ωB97M-V": 1.72, "PBE0-D3(BJ)": 1.55, "r²SCAN-D4": 1.03, "LC-ωPBE-D3(BJ)": 1.6}, "agreement": "The 4 methods agree in sign, and span 0.69, or 40% of ωB97M-V's value. They share the structures and the model of the water, whose errors aren't in that spread.", "in_another_continuum": {"ωB97M-V in C-PCM": 1.69}}], "change_per_unit_of_pH_V": -0.059, "free_energy's_parts_kJ_per_mol, with H₂ as the reductant": {"ωB97M-V energy in a vacuum": -516.5, "ωB97M-V SMD solvation": -117.2, "B3LYP-D4 nuclear motion, with spin and symmetry": 135.6, "total with no outer waters": -498.1, "ωB97M-V change to the model with outer waters": -93.9, "total with 12 outer waters": -592.0}, "species": [{"species": "[CrO₂F₂]", "spin": "singlet", "coordination_number": 4, "shape": "tetrahedral", "bonds_to_the_centre": [{"donor": "F", "B3LYP-D4_lengths_Å": [1.721, 1.721], "ωB97M-V_bond_orders": [0.69, 0.69]}, {"donor": "O", "B3LYP-D4_lengths_Å": [1.548, 1.548], "ωB97M-V_bond_orders": [1.92, 1.92]}], "ωB97M-V_charges_e": {"Cr": 1.61, "F, on average": -0.46, "O, on average": -0.35}, "ωB97M-V_levels_eV": {"highest filled": -12.575, "lowest empty": -2.466}, "ωB97M-V_dipole_D": 0.34, "ωB97M-V_SMD_solvation_energy_kJ_per_mol": -11.0, "B3LYP-D4_zero_point_energy_kJ_per_mol": 30.6, "symmetry_number": 2, "searched": {"relaxations by the learned potential": 132, "constitutions ranked by DFT": 4, "forms that DFT began to relax": 6}, "other_forms": [{"form": "[CrO₂F₂(H₂O)₂]", "spin": "singlet", "shape": "octahedral", "donors": {"F": 2, "O": 2, "H₂O": 2}, "free_energy_above_it_with_no_outer_waters_kJ_per_mol": {"ωB97M-V": 16.0, "PBE0-D3(BJ)": 22.4, "r²SCAN-D4": 3.9, "LC-ωPBE-D3(BJ)": 25.7}}, {"form": "[CrO₂F₂(H₂O)]", "spin": "singlet", "shape": "square pyramidal", "donors": {"F": 2, "O": 2, "H₂O": 1}, "free_energy_above_it_with_no_outer_waters_kJ_per_mol": {"ωB97M-V": 15.8, "PBE0-D3(BJ)": 18.4, "r²SCAN-D4": 8.3, "LC-ωPBE-D3(BJ)": 20.9}}], "B3LYP-D4_harmonic_wavenumbers_cm⁻¹": "206 279 284 307 419 705 743 1081 1101", "B3LYP-D4_atoms_Å": "Cr 0.000 0.000 0.000; F 0.801 1.473 -0.390; F -0.979 0.192 1.403; O -0.887 -0.439 -1.190; O 1.049 -1.110 0.251", "forms_compared_with_outer_waters": {"about": "Each is from its own search, and as DFT left it. Their free energies are by ωB97M-V and the learned potential's vibrations, and are unsure by about 10 kJ/mol. ", "forms": [{"form": "[CrO₂F₂(H₂O)]", "spin": "singlet", "shape": "trigonal bipyramidal", "donors": {"F": 2, "O": 2, "H₂O": 1}, "free_energy_kJ_per_mol": 0}, {"form": "[CrO₂F₂(H₂O)₂]", "spin": "singlet", "shape": "octahedral", "donors": {"F": 2, "O": 2, "H₂O": 2}, "free_energy_kJ_per_mol": 13}]}, "its_clusters_with_outer_waters": [{"its_form_in_this_cluster": {"form": "[CrO₂F₂(H₂O)]", "spin": "singlet", "shape": "trigonal bipyramidal", "donors": {"F": 2, "O": 2, "H₂O": 1}}, "hydrogen_bonds_given_to_the_outer_waters": 1, "hydrogen_bonds_taken_from_them": 1, "ωB97M-V_charge_on_them_e": 0.05, "B3LYP-D4_bonds_to_the_centre_Å": {"F": [1.764, 1.765], "O": [1.547, 1.563], "H₂O": [2.24]}, "ωB97M-V_chemical_potential_less_that_with_no_outer_waters_kJ_per_mol": 22.6}], "the_first_cluster's_B3LYP-D4_atoms_Å": "Cr 0.000 0.000 0.000; F 1.749 0.121 0.201; F -1.315 1.122 0.357; O -0.027 0.159 -1.555; O -0.444 -1.453 0.292; O 0.178 0.351 2.205; H 0.941 -0.165 2.604; H 0.316 1.283 2.436; O 0.058 -4.408 0.958; H 0.230 -5.348 1.200; H -0.844 -4.363 0.555; O 2.011 -1.234 3.233; H 2.673 -1.658 2.608; H 2.509 -0.961 4.018; O 0.821 -6.881 1.928; H 1.097 -6.489 2.791; H 0.106 -7.497 2.147; O 2.063 -3.309 -0.516; H 1.299 -3.708 -0.026; H 1.683 -2.560 -1.000; O 1.637 -5.426 4.130; H 1.548 -5.699 5.056; H 1.059 -4.627 4.017; O -3.473 -1.919 1.124; H -4.365 -2.070 1.471; H -2.917 -1.705 1.919; O -1.881 -1.315 3.250; H -1.264 -2.072 3.381; H -1.289 -0.606 2.925; O -2.404 -4.074 -0.169; H -3.013 -4.820 -0.065; H -2.832 -3.319 0.311; O 3.660 -2.494 1.582; H 3.111 -2.761 0.805; H 3.843 -3.334 2.067; O 0.131 -3.265 3.435; H 0.818 -2.558 3.404; H 0.078 -3.612 2.508; O 4.087 -4.838 3.000; H 4.750 -4.719 3.696; H 3.250 -5.054 3.477"}, {"species": "[CrF₂(OH)(H₂O)₃]", "spin": "quartet", "spins_tried": ["quartet"], "ωB97M-V_⟨S²⟩": 3.765, "coordination_number": 6, "shape": "octahedral", "opposite_each_other": ["F and F", "H₂O and H₂O", "H₂O and OH"], "bonds_to_the_centre": [{"donor": "F", "B3LYP-D4_lengths_Å": [1.885, 1.889], "ωB97M-V_bond_orders": [0.45, 0.45]}, {"donor": "OH", "B3LYP-D4_lengths_Å": [1.89], "ωB97M-V_bond_orders": [0.62]}, {"donor": "H₂O", "B3LYP-D4_lengths_Å": [2.066, 2.068, 2.115], "ωB97M-V_bond_orders": [0.29, 0.29, 0.23]}], "ωB97M-V_charges_e": {"Cr": 1.57, "F, on average": -0.72, "H₂O, on average": 0.15, "OH": -0.61}, "ωB97M-V_spin_on_the_centre": 2.85, "most_positive_proton": {"on": "O", "ωB97M-V_charge_e": 0.438, "B3LYP-D4_bond_length_Å": 0.973}, "ωB97M-V_levels_eV": {"highest filled": -9.732, "lowest empty": 0.564}, "ωB97M-V_dipole_D": 10.16, "ωB97M-V_SMD_solvation_energy_kJ_per_mol": -189.8, "B3LYP-D4_zero_point_energy_kJ_per_mol": 239.4, "symmetry_number": 2, "searched": {"relaxations by the learned potential": 132, "constitutions ranked by DFT": 7, "forms that DFT began to relax": 7}, "B3LYP-D4_harmonic_wavenumbers_cm⁻¹": "47 79 101 136 145 150 169 185 190 219 230 236 253 326 350 388 424 468 482 506 524 563 614 660 673 763 1570 1572 1574 3731 3733 3745 3790 3805 3807 3820", "B3LYP-D4_atoms_Å": "Cr 0.000 0.000 0.000; F -0.982 1.296 -0.962; F 1.098 -1.116 1.050; O -1.680 -0.523 1.086; O 1.688 0.620 -1.017; O -0.395 -1.349 -1.263; O 0.296 1.493 1.469; H -1.578 -0.503 2.053; H 0.213 2.409 1.158; H 2.512 0.617 -0.502; H 0.080 -2.166 -1.049; H 1.133 1.450 1.960; H 1.618 1.508 -1.408; H -2.003 -1.415 0.870", "its_clusters_with_outer_waters": [{"hydrogen_bonds_given_to_the_outer_waters": 6, "hydrogen_bonds_taken_from_them": 6, "ωB97M-V_charge_on_them_e": 0.08, "B3LYP-D4_bonds_to_the_centre_Å": {"F": [1.913, 1.922], "OH": [1.939], "H₂O": [2.013, 2.034, 2.061]}, "ωB97M-V_chemical_potential_less_that_with_no_outer_waters_kJ_per_mol": -53.2}], "the_first_cluster's_B3LYP-D4_atoms_Å": "Cr 0.000 0.000 0.000; F -1.202 0.826 -1.239; F 1.195 -0.803 1.273; O -1.585 -1.081 0.677; O 1.539 1.186 -0.526; O 0.447 -1.350 -1.319; O -0.555 1.442 1.363; H -1.590 -1.367 1.636; H -0.510 2.371 0.980; H 2.387 0.734 -0.804; H 1.222 -1.857 -1.032; H 0.024 1.430 2.165; H 1.381 1.955 -1.136; H -1.756 -1.882 0.120; O -0.467 3.857 0.275; H -0.002 3.749 -0.581; H -1.408 4.056 0.044; O -3.148 4.227 -0.217; H -3.369 4.673 -1.049; H -3.403 3.280 -0.356; O 3.827 0.028 -1.191; H 3.814 -0.146 -2.169; H 3.885 -0.847 -0.777; O -0.533 1.687 -3.674; H 0.025 0.908 -3.904; H -0.928 1.401 -2.819; O 0.961 3.280 -2.094; H 1.670 3.788 -2.515; H 0.475 2.805 -2.820; O -1.541 -1.824 3.230; H -2.234 -2.468 3.442; H -0.696 -2.339 3.215; O 0.880 -2.984 2.770; H 1.536 -2.948 3.482; H 1.086 -2.214 2.189; O 3.627 -0.299 -3.877; H 2.654 -0.483 -3.936; H 4.060 -1.091 -4.230; O -3.665 1.559 -0.560; H -2.759 1.231 -0.774; H -3.890 1.138 0.283; O -1.651 -2.988 -1.246; H -0.801 -2.485 -1.397; H -1.380 -3.881 -0.986; O 0.940 -0.664 -3.821; H 0.574 -1.362 -4.385; H 0.734 -0.941 -2.874; O 1.200 0.873 3.378; H 1.416 0.180 2.716; H 1.983 1.442 3.412"}], "run_times": ["a search by a learned potential (OrbMol-v2, with a cheap continuum), with single points and forces by B3LYP-D4 in C-PCM water in PySCF, 2 runs (11 to 17 atoms): 67 to 188 s each on 8 vCPUs (AMD EPYC, Intel Xeon).", "relaxation of the likeliest forms by B3LYP-D4 in C-PCM water, in PySCF, 2 runs (11 to 14 atoms): 162 to 306 s each on 8 vCPUs (AMD EPYC, Intel Xeon).", "a search by a learned potential (OrbMol-v2, with a cheap continuum), with single points by B3LYP-D4 in C-PCM water in PySCF (3 atoms): 18 s on 8 vCPUs (AMD EPYC).", "relaxation of the likeliest forms by B3LYP-D4 in C-PCM water, in PySCF (3 atoms): 17 s on 4 vCPUs (AMD EPYC).", "vibrations by B3LYP-D4 in C-PCM water, in PySCF, 5 runs (2 to 11 atoms): 5 to 255 s each on 4 vCPUs (AMD EPYC).", "def2-TZVPD single points in PySCF, in four functionals in SMD water, and in ωB97M-V also in C-PCM and a vacuum, 9 runs (2 to 14 atoms): 5 to 345 s each on 4 vCPUs (AMD EPYC, Intel Xeon).", "a search of outer waters by a learned potential (OrbMol-v2, with a cheap continuum), 3 runs (41 to 50 atoms): 681 to 958 s each on 32 vCPUs (AMD EPYC).", "relaxation with outer waters by B3LYP-D4 in C-PCM water, in PySCF, 5 runs (41 to 50 atoms): 798 to 1,982 s each on 16 vCPUs (AMD EPYC, Intel Xeon).", "a search of outer waters by a learned potential (OrbMol-v2, with a cheap continuum), with a closed-shell stand-in for the centre, 2 runs (41 to 47 atoms): 632 to 1,221 s each on 32 vCPUs (AMD EPYC).", "def2-TZVPD single points in PySCF, in three functionals in SMD water, 3 runs (41 to 50 atoms): 1,225 to 1,700 s each on 16 vCPUs (AMD EPYC, Intel Xeon).", "vibrations with outer waters by B3LYP-D4 in C-PCM water, in PySCF, 4 runs (41 to 50 atoms): 1,250 to 2,066 s each on 32 vCPUs (AMD EPYC, Intel Xeon).", "vibrations by B3LYP-D4 in C-PCM water, in PySCF (14 atoms): 249 s on 16 vCPUs (Intel Xeon).", "relaxation by B3LYP-D4 in C-PCM water, in PySCF (2 atoms): 17 s on 4 vCPUs (AMD EPYC)."]}